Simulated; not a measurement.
{"formula": "KMgPO4·6H2O", "space_group": "Pmn2_1", "property": "second-order optical susceptibility", "method": {"name": "r²SCAN perturbation theory to third order, for the electrons at low frequency with the ions held, on the structure from r²SCAN+rVV10", "program": "The DFT code, with our own scripts for the figures over directions", "known_error": "In our tests on 17 crystals with gaps over 1.5 eV in r²SCAN, a main entry was typically 15% from the one measured with infrared light and at worst 3 times it, in NaNO₂, and small entries were far rougher."}, "notes": ["The response has local fields but no excitons, and keeps r²SCAN's own gap, which is about 5.5 eV on its k-mesh, though a mesh can miss the band edges.", "d is half of χ⁽²⁾, in Voigt's notation with x, y and z along a, b and c. Symmetry, and Kleinman's at low frequency, gives the entries that aren't listed, and all change sign in the inverted crystal.", "A powder's d is Kurtz and Perry's root mean square over orientations, which ignores phase matching. The largest d is a size, without its sign.", "Miller's ratio is the powder's d over the cube of the mean linear susceptibility.", "The groups that contain hydrogen are held in one orientation here. In a real crystal such groups often turn or are disordered, which can average their share of the effect away.", "The remaining notes are on the crystal's structure and ground state.", "The gap in r²SCAN+rVV10 is typically 20 to 30% too narrow, by our tests."], "caution": "Some of these results are doubtful; see the notes after them.", "structure": {"cell": {"a": 6.814, "b": 6.1, "c": 11.001}, "sites": [["K", "2a", 0, 0.1338, 0.0066], ["Mg", "2a", 0, 0.1191, 0.3537], ["H", "2a", 0, 0.6682, 0.3883], ["H", "2a", 0, 0.7698, 0.5212], ["H", "4b", 0.1181, 0.5018, 0.2352], ["H", "4b", 0.204, 0.2864, 0.5458], ["H", "4b", 0.1757, 0.6782, 0.9251], ["H", "4b", 0.1783, 0.8824, 0.7085], ["H", "4b", 0.2497, 0.1297, 0.7192], ["P", "2a", 0, 0.5002, 0.7277], ["O", "2a", 0, 0.4365, 0.275], ["O", "2a", 0, 0.5179, 0.8669], ["O", "2a", 0, 0.7316, 0.6693], ["O", "2a", 0, 0.8065, 0.4331], ["O", "4b", 0.186, 0.3791, 0.6841], ["O", "4b", 0.206, 0.0241, 0.2286], ["O", "4b", 0.2288, 0.2206, 0.4646]], "relaxed_in": "r²SCAN+rVV10", "starting_structure": "a measured one from the Crystallography Open Database"}, "values": {"powder_d_pm_per_V": 0.51, "largest_d_with_pump_and_harmonic_polarised_alike_pm_per_V": 0.85, "light_polarised_for_that_d": "along c", "d_pm_per_V": {"d33": 0.85, "d31": -0.49, "d32": -0.48}, "refractive_indices_for_light_polarised": {"along a": 1.494, "along b": 1.496, "along c": 1.49}, "miller_ratio_pm_per_V": 0.273}, "ground_state": {"method": "r²SCAN+rVV10", "program": "dft", "energy_above_hull_meV_per_atom": 0, "magnetic_order": "none"}, "notes_on_the_results": {"notes": ["A polar vibration, at 22 cm⁻¹, is too near zero to tell whether the crystal would distort."]}, "run_times": {"this_property": ["r²SCAN DFPT Raman tensors and χ⁽²⁾ with their ground state (50 atoms, 18 k-points, 24-point k-mesh for the density and further k-points of its own for the field's response): 3.5 min on 16 vCPUs (Intel Xeon)."]}}